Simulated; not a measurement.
{"material": "amorphous Fe₆₁Y₂₁Si₁₈", "nominal_atomic_percent": {"Fe": 61.0, "Si": 18.0, "Y": 21.0}, "how_its_cells_were_made": "The learned potential PET-OMat-S 1.0 cooled 4 melts of about 100 atoms (starting temperature 1900 to 2000 K) at 21 to 22 K/ps, with its pressure corrected to DFT's, to 45% of their starting temperature, and then to 300 K in a few ps. VASP, in r²SCAN at one k-point, with collinear spin from a ferromagnetic start, then relaxed each glass's atoms and volume at 0 K. So fast a quench leaves more disorder than a real glass has, and the composition may really crystallise or unmix.", "cell": "Number 2 of 4. One cell's values scatter about the glass's.", "atoms_in_the_cell": {"Fe": 62, "Si": 18, "Y": 22}, "structure": {"method": "A learned potential's quench, relaxed in r²SCAN by VASP.", "cubic_cell_side_angstrom": 11.825, "positions_angstrom": {"Fe": [[9.66, 6.58, 9.27], [5.21, 5.24, 4.67], [11.79, 8.25, 11.76], [0.63, 6.27, 10.74], [10.97, 2.33, 11.27], [3.58, 3.65, 10.49], [7.33, 9.04, 4.86], [8.36, 7.5, 6.69], [11.6, 8.18, 8.99], [3.36, 8.14, 5.36], [1.62, 2.48, 0.26], [0.26, 0.24, 0.24], [5.38, 8.07, 3.91], [5.83, 7.38, 6.33], [9.07, 4.16, 0.66], [11.42, 3.38, 8.11], [2.5, 11.22, 4.85], [9.87, 2.22, 1.69], [1.3, 3.94, 2.61], [11.32, 8.73, 6.62], [9.25, 4.66, 7.87], [0.15, 6.4, 1.62], [7.78, 0.54, 9.26], [9.08, 10.19, 3.11], [5.8, 2.79, 11.11], [9.55, 2.35, 9.15], [7.32, 6.56, 4.4], [0.17, 10.23, 10.41], [2.56, 11.11, 11.21], [2.1, 8.87, 10.54], [6.97, 5.01, 6.31], [7.01, 2.07, 1.39], [8.15, 10.29, 10.37], [0.18, 5.61, 8.47], [10.17, 6.26, 0.01], [7.95, 11.41, 5.3], [11.65, 4.23, 0.58], [1.24, 7.17, 6.53], [10.19, 10.31, 0.36], [10.6, 4.47, 2.75], [7.15, 6.17, 8.5], [1.77, 1.88, 4.6], [0.26, 1.74, 6.47], [9.83, 8.6, 10.58], [7.51, 10.06, 7.39], [8.83, 0.93, 3.48], [8.07, 4.56, 10.23], [10.6, 6.57, 6.91], [9.76, 8.23, 1.43], [2.18, 4.91, 0.47], [0.4, 1.77, 2.24], [4.95, 5.52, 7.79], [8.73, 6.09, 2.18], [3.25, 6.0, 10.2], [4.51, 6.0, 0.41], [8.26, 2.26, 11.16], [10.46, 4.46, 10.19], [6.71, 4.52, 0.62], [7.52, 8.22, 2.61], [3.69, 7.55, 7.51], [10.86, 2.3, 4.06], [8.6, 0.27, 0.97]], "Si": [[2.58, 0.86, 6.67], [9.35, 9.61, 5.74], [9.82, 0.33, 10.69], [5.57, 5.21, 10.23], [8.08, 8.38, 8.93], [1.25, 9.03, 4.92], [3.29, 5.86, 5.94], [9.16, 5.35, 5.41], [3.01, 3.96, 4.45], [1.1, 4.01, 10.19], [3.62, 1.5, 11.37], [3.62, 9.64, 3.49], [1.87, 7.25, 8.83], [6.78, 0.52, 7.09], [2.27, 7.27, 0.42], [7.82, 9.81, 0.94], [6.02, 6.17, 2.36], [10.66, 11.76, 2.16]], "Y": [[5.15, 8.53, 9.42], [4.95, 10.27, 6.1], [11.43, 11.41, 4.86], [5.07, 2.06, 5.28], [9.11, 2.2, 6.3], [4.63, 8.85, 0.98], [6.55, 3.09, 8.41], [7.71, 3.73, 3.48], [1.86, 9.98, 7.71], [5.99, 11.76, 11.58], [10.53, 7.59, 4.07], [0.21, 4.54, 5.41], [7.45, 7.15, 11.55], [0.99, 9.64, 1.96], [6.32, 11.23, 3.07], [2.79, 6.55, 3.11], [3.01, 0.45, 2.24], [10.12, 10.84, 8.17], [4.32, 3.5, 1.88], [4.42, 0.49, 8.81], [1.02, 1.17, 9.37], [2.62, 3.69, 7.64]]}}, "density": {"method": "The volume that VASP's r²SCAN gave after the learned potential's quench.", "known_error": "Against 31 measured amorphous metals it was 3% high on average, and its root-mean-square error in a change was 9%.", "g_per_cm3": 5.95}}